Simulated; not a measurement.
{"formula": "VCr4Mn5", "space_group": "P4/mmm", "property": "relaxed structure and formation energy", "method": {"name": "r²SCAN", "program": "dft", "known_error": "On magnetic metals in our tests, it missed measured formation enthalpies by 0.08 eV per atom and volumes by 2% on average. Its competing phases and elements may have used any of our builds. Put on one zero, their energies agreed within 0.13 meV per atom in nine of ten, but about one magnetic run in fifty ended in another state."}, "notes": ["A learned potential took the relaxation's first steps, and DFT finished it. No distortion of lower symmetry was looked for, except any that an order of spins or orbitals brings, so the crystal may be unstable against one.", "The hull is built from a list of measured and predicted phases of these elements, in the same method. Most of those were relaxed by a learned potential and then loosely by DFT, which in a few left the potential's cell as it was.", "In our tests the cohesive energies of 22 transition metals missed by 0.4 eV per atom on average, and a compound carries its elements' errors in proportion.", "The states at the Fermi level are averaged over about 0.1 eV.", "A label such as Cr1 counts that element's sites, in the structure's order.", "The formation energy is relative to bcc V, antiferromagnetic bcc Cr and antiferromagnetic δ-Mn (lower in r²SCAN than its usual form).", "Our list of phases has no other structure of this formula, so none was compared.", "r²SCAN puts the magnetic metals Cr, Fe and Co too low in energy beside many of their compounds, so one that has been made can seem unstable, most of all where that element is among its competing phases. In our tests, the formation energies of CoSb, Co₂P, Zr₂Co, HfCo₂, FeGe, FeSi and Cr₃Si lay about 0.1 to 0.2 eV per atom above measured ones, but those of Pt's alloys with Cr or Fe (CrPt₃, FePt, FePt₃ and Fe₃Pt) lay about as far below.", "r²SCAN can give a metal moments that are too large, or that the real one lacks, and can choose the wrong order.", "r²SCAN's large moments on Cr or Mn made several metals' volumes over 5% too large in our tests."], "values": {"formation_energy_eV_per_atom": -0.041, "energy_above_hull_meV_per_atom": 7, "cohesive_energy_eV_per_atom": 3.52, "band_gap_eV": 0.0, "states_at_fermi_level_per_eV_per_atom": 0.54, "unenhanced_sommerfeld_coefficient_mJ_per_K2_per_mol_of_atoms": 1.27, "density_g_per_cm3": 6.33, "volume_Å3_per_atom": 14.01, "magnetic_order": "ferrimagnetic", "kind_of_order_is_decided_in_this_method": true, "net_moment_μB_per_formula_unit": 3.2, "dimensions_of_bonding": 3, "is_polar": false, "nearest_neighbours_Å": {"V–Mn": 2.61, "Cr–Mn": 2.62}, "neighbours": {"V": "8 Mn at 2.61 Å, 2 Cr at 3.01 Å and 4 V at 3.04 Å", "Cr1": "8 Mn (4 at 2.62 and 4 at 2.65 Å), 1 V at 3.01 Å and 5 Cr (1 at 3.03 and 4 at 3.04 Å)", "Cr2": "8 Mn (4 at 2.63 and 4 at 2.64 Å) and 6 Cr (1 at 3.03 and 5 at 3.04 Å)", "Mn1": "8 Cr at 2.63 Å and 6 Mn (4 at 3.04 and 2 at 3.05 Å)", "Mn2": "4 V at 2.61 Å, 4 Cr at 2.65 Å and 6 Mn (1 at 2.94, 4 at 3.04 and 1 at 3.05 Å)", "Mn3": "8 Cr (4 at 2.62 and 4 at 2.64 Å) and 6 Mn (4 at 3.04 and 2 at 3.05 Å)"}, "lowest_mixture_of_other_formulas": [{"formula": "Cr", "share_of_atoms": 0.4}, {"formula": "VMn2", "space_group": "I4/mmm", "share_of_atoms": 0.3, "formation_energy_eV_per_atom": -0.161, "structure_is_by_analogy": true}, {"formula": "Mn", "share_of_atoms": 0.3}], "energy_above_that_mixture_meV_per_atom": 7}, "structure": {"cell": {"a": 3.043, "c": 15.121}, "sites": [["V", "1a", 0, 0, 0], ["Cr", "2g", 0, 0, 0.1993], ["Cr", "2g", 0, 0, 0.3996], ["Mn", "1d", 0.5, 0.5, 0.5], ["Mn", "2h", 0.5, 0.5, 0.0972], ["Mn", "2h", 0.5, 0.5, 0.2986]], "relaxed_in": "r²SCAN", "before_relaxation": {"source": "a calculated one from the Alexandria database", "space_group": "P4/mmm", "cell": {"a": 2.827, "c": 14.193}, "sites": [["V", "1a", 0, 0, 0], ["Cr", "2g", 0, 0, 0.2015], ["Cr", "2g", 0, 0, 0.4005], ["Mn", "1d", 0.5, 0.5, 0.5], ["Mn", "2h", 0.5, 0.5, 0.102], ["Mn", "2h", 0.5, 0.5, 0.3024]]}}, "run_times": {"relaxation_and_ground_state": ["The learned potential PET-OMat, first guess at the structure, which DFT may not use (10 atoms): 6 s on 4 vCPUs (AMD EPYC).", "r²SCAN single point, 2 runs (10 atoms, spin-polarised): 1.8 min (324 k-points, light settings) and 5.0 min (98 k-points) on 4 vCPUs (AMD EPYC).", "r²SCAN single point (10 atoms, 392 k-points, spin-polarised, light settings): 91 s on 16 vCPUs (AMD EPYC).", "r²SCAN relaxation, 3 runs (10 atoms, spin-polarised): from 12 s (288 k-points, 5 steps) to 27 s (288 k-points, 13 steps) on 16 vCPUs (AMD EPYC), summing to 60 s.", "r²SCAN single point, 91 runs (10 atoms, spin-polarised): from 18 s to 73 s (both of those: 324 k-points, light settings) on 4 vCPUs (AMD EPYC), summing to 46 min.", "r²SCAN single point, 3 runs (spin-polarised): from 15 s (20 atoms, 162 k-points, light settings) to 17 s (10 atoms, 676 k-points) on 16 vCPUs (AMD EPYC), summing to 49 s.", "r²SCAN single point, with its SCF unconverged (10 atoms, 392 k-points, spin-polarised, light settings): 4.0 min on 4 vCPUs (AMD EPYC).", "r²SCAN single point with band energies (10 atoms, 676 k-points, bands at 162 k-points, spin-polarised): 18 s on 16 vCPUs (AMD EPYC).", "Together these used 4.8 vCPU-hours."]}}